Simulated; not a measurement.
{"formula": "PtCuAg2", "space_group": "Pmm2", "property": "relaxed structure and formation energy", "method": {"name": "r²SCAN", "program": "our DFT code", "known_error": "On alloys and other crystals with few anions or none in our tests, it missed measured formation enthalpies by 0.05 eV per atom and volumes by 1.5% on average. Its competing phases and elements may have used any of our builds. Put on one zero, their energies agreed within 0.13 meV per atom in nine of ten, but about one magnetic run in fifty ended in another state."}, "notes": ["A learned potential took the relaxation's first steps, and DFT finished it. No distortion of lower symmetry was looked for, except any that an order of spins or orbitals brings, so the crystal may be unstable against one.", "The values with spin–orbit coupling rest on a further run, with no atom moved. All the others leave it out. In our tests on six compounds, our DFT code and VASP differed by 0.01 eV per atom on average in the coupling's effect on the formation energy.", "The hull is built from a list of measured and predicted phases of these elements, in the same method. Most of those were relaxed by a learned potential and then loosely by DFT, which in a few left the potential's cell as it was.", "In our tests the cohesive energies of 22 transition metals missed by 0.4 eV per atom on average, and a compound carries its elements' errors in proportion.", "The states at the Fermi level are averaged over about 0.1 eV.", "A label such as Ag1 counts that element's sites, in the structure's order.", "The formation energy is relative to fcc Pt, fcc Cu and fcc Ag.", "Our list of phases has no other structure of this formula, so none was compared."], "structure": {"cell": {"a": 2.832, "b": 3.749, "c": 5.788}, "sites": [["Pt", "1a", 0, 0, 0], ["Cu", "1d", 0.5, 0.5, 0.2121], ["Ag", "1a", 0, 0, 0.4698], ["Ag", "1d", 0.5, 0.5, 0.7339]], "relaxed_in": "r²SCAN", "before_relaxation": {"source": "a calculated one from the Alexandria database", "space_group": "Pmm2", "cell": {"a": 2.847, "b": 3.84, "c": 5.824}, "sites": [["Pt", "1a", 0, 0, 0], ["Cu", "1d", 0.5, 0.5, 0.2139], ["Ag", "1a", 0, 0, 0.4716], ["Ag", "1d", 0.5, 0.5, 0.7357]]}}, "values": {"formation_energy_eV_per_atom": -0.009, "energy_above_hull_meV_per_atom": 83, "cohesive_energy_eV_per_atom": 3.84, "band_gap_eV": 0.0, "states_at_fermi_level_per_eV_per_atom": 0.29, "unenhanced_sommerfeld_coefficient_mJ_per_K2_per_mol_of_atoms": 0.69, "density_g_per_cm3": 12.82, "volume_Å3_per_atom": 15.36, "magnetic_order": "none", "formation_energy_with_spin_orbit_eV_per_atom": 0.003, "band_gap_with_spin_orbit_eV": 0.0, "states_at_fermi_level_with_spin_orbit_per_eV_per_atom": 0.31, "dimensions_of_bonding": 3, "is_polar": true, "nearest_neighbours_Å": {"Pt–Cu": 2.65, "Pt–Ag": 2.72, "Cu–Ag": 2.77}, "neighbours": {"Pt": "4 Cu at 2.65 Å, 6 Ag (1 at 2.72, 4 at 2.81 and 1 at 3.07 Å) and 2 Pt at 2.83 Å [cuboctahedron]", "Cu": "4 Pt at 2.65 Å, 6 Ag (1 at 2.77, 4 at 2.78 and 1 at 3.02 Å) and 2 Cu at 2.83 Å [cuboctahedron]", "Ag1": "2 Pt at 2.72 and 3.07 Å, 4 Cu at 2.78 Å and 6 Ag (4 at 2.80 and 2 at 2.83 Å) [cuboctahedron]", "Ag2": "2 Cu at 2.77 and 3.02 Å, 6 Ag (4 at 2.80 and 2 at 2.83 Å) and 4 Pt at 2.81 Å [cuboctahedron]"}, "lowest_mixture_of_other_formulas": [{"formula": "PtCu", "space_group": "R-3m", "share_of_atoms": 0.5, "formation_energy_eV_per_atom": -0.184, "structure_is_from": "the Materials Project"}, {"formula": "Ag", "share_of_atoms": 0.5}], "energy_above_that_mixture_meV_per_atom": 83}, "notes_on_the_results": {"notes": ["No lower state came from starting with parallel spins."]}, "run_times": {"relaxation_and_ground_state": ["The learned potential PET-MAD, first guess at the structure, which DFT may not use (4 atoms): 12 s on 4 vCPUs (Intel Xeon).", "Our DFT code, r²SCAN single point, 4 runs (4 atoms): from 10 s (504 k-points, light settings) to 23 s (504 k-points, spin-polarised, light settings) on 4 vCPUs (Intel Xeon), summing to 67 s.", "Our DFT code, r²SCAN relaxation (4 atoms, 600 k-points, 7 steps): 40 s on 4 vCPUs (Intel Xeon).", "Our DFT code, r²SCAN relaxation (4 atoms, 3,328 k-points, 6 steps): 11 s on 16 vCPUs (AMD EPYC).", "Our DFT code, r²SCAN single point with band energies (4 atoms, 700 k-points, bands at 551 k-points): 52 s on 4 vCPUs (Intel Xeon).", "Our DFT code, r²SCAN single point with density of states (4 atoms, 2,592 k-points): 54 s on 4 vCPUs (Intel Xeon).", "Our DFT code, r²SCAN+SOC single point with density of states (4 atoms, 2,592 k-points): 22 s on 16 vCPUs (AMD EPYC).", "Together these used 24 vCPU-minutes."]}}